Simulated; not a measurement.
{"formula": "MnAl12", "space_group": "Im-3", "property": "a calculation that gave no result", "of": {"calculation": "a core-hole calculation", "settings": {"element": "Al", "functional": "hse06"}}, "method": {"name": "a core-hole calculation in HSE06, for the crystal as relaxed in r²SCAN", "program": "dft"}, "notes": ["The remaining notes are on the crystal's structure and ground state.", "r²SCAN can give a metal moments that are too large, or that the real one lacks, and can choose the wrong order."], "structure": {"cell": {"a": 7.457}, "sites": [["Mn", "2a", 0, 0, 0], ["Al", "24g", 0, 0.1868, 0.3042]], "relaxed_in": "r²SCAN", "starting_structure": "a calculated one from the Materials Project"}, "ground_state": {"method": "r²SCAN", "program": "dft", "energy_above_hull_meV_per_atom": 3, "magnetic_order": "antiferromagnetic"}, "notes_on_the_results": {"notes": ["The DFT code gave no binding energy, since with the hole the supercell's moments or occupations changed by more than it allows for a hole."]}, "run_times": {"this_calculation": ["HSE06 single point (26 atoms, 54 k-points, spin-polarised): 8.7 min on 16 vCPUs (AMD EPYC).", "HSE06 ΔSCF core-level binding energy from a ground state and a core-hole run, with its final state rejected (52 atoms, 3×3×3 k-mesh, spin-polarised): 2.5 h on 32 vCPUs (Intel Xeon).", "Together these used 83 vCPU-hours."]}}